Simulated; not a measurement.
{"formula": "CaLaSn6", "space_group": "P4/mmm", "property": "Mössbauer parameters", "of": {"nucleus": "119Sn"}, "method": {"name": "r²SCAN", "program": "dft", "known_error": "In our tests its isomer shifts missed 27 measured ones by 0.12 mm/s on average, and its splittings were typically a quarter off, and too large for tin(II)."}, "notes": ["The parameters are for atoms at rest. Velocities are for the γ ray of 23.87 keV. The splitting has the sign of eQVzz, for the excited level's tabulated quadrupole moment Q of −132 mb (Stone, IAEA, INDC(NDS)-0833, 2021). A site's number counts its element's sites in the structure's order.", "The isomer shift is against CaSnO₃ or SnO₂, from the density at the nucleus by a straight line that is fitted to the measured shifts of 27 sites. How well it ranks similar crystals hasn't been tested.", "Spin–orbit coupling is left out, which can move the gradients at and beside Sn. In our tests it moved some heavy elements' by next to nothing, and Bi's in Bi₂Se₃ by over half.", "The remaining notes are on the crystal's structure and ground state.", "r²SCAN puts grey tin, the reference for Sn, about 0.1 eV per atom too far below white tin, the metal (against the real difference in Mehl et al., arXiv:2010.07168). So a metal's formation energy can be about 0.1 eV too high for each Sn atom, as our fit to measured intermetallics also finds, with a wide scatter. That changes its energy above the hull only where elemental Sn is a competing phase."], "values": {"sites": {"Sn1": {"isomer_shift_mm_per_s": 2.57, "quadrupole_splitting_mm_per_s": -0.94, "Vzz_1e21_V_per_m2": 11.3, "asymmetry": 0, "Vzz_axis": "along c"}, "Sn2": {"isomer_shift_mm_per_s": 2.49, "quadrupole_splitting_mm_per_s": -1.66, "Vzz_1e21_V_per_m2": 20.0, "asymmetry": 0, "Vzz_axis": "along c"}, "Sn3": {"isomer_shift_mm_per_s": 2.53, "quadrupole_splitting_mm_per_s": -1.28, "Vzz_1e21_V_per_m2": 15.4, "asymmetry": 0.03, "Vzz_axis": "at right angles to c"}}, "mean_isomer_shift_mm_per_s": 2.53}, "structure": {"cell": {"a": 4.76, "c": 9.58}, "sites": [["Ca", "1a", 0, 0, 0], ["La", "1b", 0, 0, 0.5], ["Sn", "1c", 0.5, 0.5, 0], ["Sn", "1d", 0.5, 0.5, 0.5], ["Sn", "4i", 0, 0.5, 0.2446]], "relaxed_in": "r²SCAN", "starting_structure": "a calculated one from the Alexandria database"}, "ground_state": {"method": "r²SCAN", "program": "dft", "energy_above_hull_meV_per_atom": 28, "magnetic_order": "none"}, "notes_on_the_results": {"notes": ["By Löwdin's projections, Sn1's valence shell holds 1.57 s and 2.55 p electrons, of which the p orbital along the axis of Vzz holds 0.74 electrons, and the two across it 0.90 each on average; Sn2's valence shell holds 1.53 s and 2.50 p electrons, of which the p orbital along the axis of Vzz holds 0.70 electrons, and the two across it 0.90 each on average; Sn3's valence shell holds 1.55 s and 2.52 p electrons, of which the p orbital along the axis of Vzz holds 0.72 electrons, and the two across it 0.90 each on average. These counts move charge from anions to cations, so they compare only between sites with like neighbours, and to about 0.03 electron. In our tests such counts followed large changes of a gradient, but not always those of about 10%. In a few test crystals an s electron was worth about +3.6 mm/s of shift, and a p electron −0.4."]}, "run_times": {"this_property": ["r²SCAN single point with electric field gradients (8 atoms, 1,728 k-points): 11 s on 16 vCPUs (AMD EPYC).", "r²SCAN single point with electric field gradients (8 atoms, 968 k-points): 18 s on 4 vCPUs (AMD EPYC).", "r²SCAN single point (8 atoms, 432 k-points): 14 s on 4 vCPUs (AMD EPYC).", "Together these used 5.1 vCPU-minutes."]}}